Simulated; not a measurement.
{"formula": "TaPt8", "space_group": "I4/mmm", "property": "Bader charges", "method": {"name": "r²SCAN, with Bader's analysis of the density", "program": "our DFT code", "known_error": "In our tests on over 100 crystals, our DFT code's and VASP's mean charges of an element differed by 0.01 e in the median, and by about 0.3 e at most, in perchlorates, where our DFT code's match a calculation with all the electrons."}, "notes": ["Sites are numbered by element in the order of the structure's list, and are given only where an element's atoms differ by 0.05 e or more.", "A Bader charge is not an oxidation state: in a salt it's usually smaller, and in an alloy it also counts how the atoms share the space.", "Our own script averages the atoms' charges, and gives any maximum of the density on a bond between two like atoms of a non-metal or metalloid to those atoms.", "Electrons between the atoms, as in an electride, count as an atom's unless the density has a maximum there.", "The values leave out spin–orbit coupling."], "structure": {"cell": {"a": 8.404, "c": 3.928}, "sites": [["Ta", "2a", 0, 0, 0], ["Pt", "8h", 0.3379, 0.3379, 0], ["Pt", "8i", 0.3297, 0, 0]], "relaxed_in": "r²SCAN", "starting_structure": "a calculated one, made by putting other elements into a structure from the Materials Project or the Crystallography Open Database and relaxing it with the learned potential PET-OMat"}, "values": {"mean_charges_e": {"Ta": 1.93, "Pt": -0.24}, "charges_of_unlike_sites_e": {"Pt1": -0.29, "Pt2": -0.19}, "mean_basin_volumes_Å3": {"Ta": 11.2, "Pt": 15.9}}, "ground_state": {"method": "r²SCAN", "program": "our DFT code", "energy_above_hull_meV_per_atom": 0, "magnetic_order": "none"}, "run_times": {"this_property": ["Our DFT code, r²SCAN single point with Bader charges (9 atoms, 648 k-points): 26 s on 4 vCPUs (AMD EPYC)."]}}